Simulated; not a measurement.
{"formula": "Ca2SiF8", "space_group": "C2/m", "property": "band gap under pressure", "method": {"name": "r²SCAN, from cells of slightly less and more volume with the shape and atoms relaxed, at 0 K", "program": "dft", "known_error": "In our tests of r²SCAN on nine mostly stiff crystals without moments, the gap's dE/d ln V was on average 1.0 eV from the measured one and its dE/dP 7 meV per GPa, though a soft crystal's error per GPa can be many times that."}, "notes": ["The remaining notes are on the crystal's structure and ground state.", "The gap of a halide in r²SCAN is typically 25 to 35% too narrow, by our tests."], "structure": {"cell": {"a": 9.183, "b": 7.021, "c": 4.434, "beta": 109.47}, "sites": [["Ca", "4i", 0.3373, 0, 0.6474], ["Si", "2a", 0, 0, 0], ["F", "4i", 0.1127, 0, 0.7777], ["F", "4i", 0.4059, 0, 0.1948], ["F", "8j", 0.1168, 0.1705, 0.2411]], "relaxed_in": "r²SCAN", "starting_structure": "a calculated one from the Alexandria database"}, "values": {"gap_slope_with_pressure_meV_per_GPa": 72.4, "gap_slope_with_log_volume_eV": -5.54, "least_direct_gap_slope_with_log_volume_eV": -5.54, "hydrostatic_bulk_modulus_GPa": 76.5}, "ground_state": {"method": "r²SCAN", "program": "dft", "energy_above_hull_meV_per_atom": 16, "band_gap_eV": 8.2, "magnetic_order": "none"}, "notes_on_the_results": {"notes": ["With 2% less and more volume (steps of 0.02 in ln V), and the shape and atoms relaxed, the pressure changes by +1.62 and −1.44 GPa, which is a bulk modulus of 76.5 GPa. Each 1% of volume changes a by 0.29%, b by 0.45% and c by 0.28%, and the angles too.", "The r²SCAN gap changes by +113 meV when squeezed and by −109 meV when stretched, so dE/d ln V is −5.54 eV and dE/dP is 72.4 meV per GPa.", "The gap stays direct, so the least direct gap has nearly the same slope."]}, "run_times": {"this_property": ["r²SCAN relaxation in a fixed cell, 7 runs (11 atoms, 288 k-points): from 5 s (3 steps) to 17 s (4 steps) on 16 vCPUs, summing to 75 s.", "r²SCAN single point with band energies, 3 runs (11 atoms, 75 k-points, bands at 80 k-points): 13 to 19 s each on 4 vCPUs (Intel Xeon), summing to 46 s.", "Together these used 23 vCPU-minutes."]}}